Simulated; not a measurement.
{"formula": "ZnIn2S4", "space_group": "P-42m", "property": "spin–orbit splittings at the band edges", "method": {"name": "r²SCAN with spin–orbit coupling", "program": "dft", "known_error": "In our tests on 11 semiconductors with no atom heavier than tellurium, r²SCAN's split-off energies were typically 5% under the measured ones (in Carrier and Wei, arXiv:cond-mat/0403409), while its gaps are usually too narrow, and its spin splittings have had only one test against measurement (Sakano et al., arXiv:1205.3005)."}, "notes": ["The bands, and so the gap, were made self-consistent with spin–orbit coupling, with no atom moved.", "The remaining notes are on the crystal's structure and ground state.", "The gap in r²SCAN is typically 20 to 30% too narrow, by our tests."], "caution": "The crystal's structure or ground state is in some doubt; see the notes after the results.", "values": {"r²SCAN_gap_without_the_coupling_eV": 1.95, "r²SCAN_gap_with_the_coupling_eV": 1.93, "valence_top_at": "Γ", "conduction_bottom_at": "Γ", "valence_split_off_energy_eV": 0.065, "valence_spin_splitting_meV": 0, "valence_spin_splitting_coefficient_α_eV_Å": "under 0.05", "conduction_spin_splitting_meV": 0, "conduction_spin_splitting_coefficient_α_eV_Å": "under 0.05"}, "measured": ["Measured on ZnIn2S4 (phase not stated): band gap 2.4 eV.", "Measured on ZnIn2S4 (phase not stated): band gap 2.96 eV (single crystal, 80 K, cathodoluminescence).", "Measured on ZnIn2S4 (phase not stated): optical gap 2.58 eV (powder, direct Tauc plot, solvothermal in ethylene glycol at 120 C, diffuse reflectance)."], "structure": {"cell": {"a": 5.578, "c": 5.421}, "sites": [["Zn", "1a", 0, 0, 0], ["In", "2f", 0.5, 0, 0.5], ["S", "4n", 0.2555, 0.2555, 0.223]], "relaxed_in": "r²SCAN", "starting_structure": "a calculated one from the Alexandria database"}, "ground_state": {"method": "r²SCAN", "program": "dft", "energy_above_hull_meV_per_atom": 13, "magnetic_order": "none"}, "notes_on_the_results": {"notes": ["Without the coupling, the valence edge at Γ has three levels within 112 meV. With it, the second pair of levels there lies 30 meV lower than the first, and the third 144 meV lower. That fits one threefold level which the crystal field has split, with a split-off energy of 65 meV, though the levels' orbitals weren't examined.", "Without the coupling, the conduction edge isn't a threefold level that lies clear of the other bands, so it gets no split-off energy.", "Spins at the valence edge: the band's two branches lie within 1 meV of each other. Near Γ they have no splitting that is linear in k, or one with a coefficient under 0.05 eV Å. The fit gives about 0.016, which is too small to be resolved here.", "Spins at the conduction edge: the band's two branches lie within 1 meV of each other. Near Γ they have no splitting that is linear in k, or one with a coefficient under 0.05 eV Å.", "The remaining notes are on the crystal's structure and ground state.", "Another structure of this formula, one from the Materials Project in space group Fd-3m, lies 13 meV per atom below the crystal."]}, "run_times": {"this_property": ["r²SCAN+SOC single point with band energies (7 atoms, 48 k-points, with a search for the band edges over many further k-points): 8 s on 16 vCPUs (AMD EPYC)."]}}